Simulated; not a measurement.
{"formula": "Cr3C2", "space_group": "Cmcm", "property": "magnetic ground state among collinear orders", "method": {"name": "r²SCAN", "program": "dft", "known_error": "On metals of V to Ni other than oxides and halides in our tests, it told rightly whether a magnet has a net moment or is an antiferromagnet in 82 of 96, made strong magnets' net moments 14% too large on average, and gave moments to 13 of 22 that have no magnetic order."}, "notes": ["The moments are spins alone, and a site's is that within a sphere whose radius is about 0.4 of its atom's shortest bond.", "A label such as Cr1 counts that element's sites, in the structure's order.", "A real form can lie above another if it is made at high pressure or temperature. DFT can also misrank two forms, as r²SCAN puts rutile above anatase, and hcp Co above bcc.", "r²SCAN puts the magnetic metals Cr, Fe and Co too low in energy beside many of their compounds, so one that has been made can seem unstable, most of all where that element is among its competing phases.", "r²SCAN can give a metal moments that are too large, or that the real one lacks, and can choose the wrong order."], "caution": "Some of these results are doubtful; see the notes after them.", "values": {"magnetic_order": "antiferromagnetic", "kind_of_order_is_decided_in_this_method": true, "net_moment_μB_per_formula_unit": 0.0, "site_moments_μB": {"Cr1": [1.04, -1.04], "Cr2": [1.16, -1.16], "C1": [0.07, -0.07], "C2": [0.13, -0.13]}, "list_of_orders": [{"order": "the ground state's order (spins opposed in all of the Cr2–Cr2 pairs at 2.66 Å, all of the Cr1–Cr2 pairs at 2.67 Å, none at 2.70 Å and none of the Cr2–Cr2 pairs at 2.76 Å)", "energy_meV_per_magnetic_atom": -89}, {"order": "spins opposed in all of the Cr2–Cr2 pairs at 2.66 Å, all of the Cr1–Cr2 pairs at 2.67 Å, none at 2.70 Å and all of the Cr2–Cr2 pairs at 2.76 Å", "energy_meV_per_magnetic_atom": -49}, {"order": "spins opposed in none of the Cr2–Cr2 pairs at 2.66 Å, all of the Cr1–Cr2 pairs at 2.67 Å, all at 2.70 Å and all of the Cr2–Cr2 pairs at 2.76 Å (0.8 μB on Cr)", "energy_meV_per_magnetic_atom": -28}, {"order": "no moments", "energy_meV_per_magnetic_atom": 0}]}, "structure": {"cell": {"a": 2.823, "b": 9.227, "c": 7.023}, "sites": [["Cr", "4c", 0, 0.102, 0.25], ["Cr", "8f", 0, 0.36, 0.0694], ["C", "4a", 0, 0, 0], ["C", "4c", 0, 0.7458, 0.25]], "relaxed_in": "r²SCAN", "starting_structure": "a calculated one from the Materials Project"}, "ground_state": {"method": "r²SCAN", "program": "dft", "energy_above_hull_meV_per_atom": 26}, "notes_on_the_results": {"notes": ["By their coarse meshes of k-points, the list's energies can be several meV off.", "The crystal lies 26 meV per atom above another structure of this formula, a measured one (COD 9009906) in space group Pnma.", "Spins are parallel out to 2.54 Å, and opposed in all of the Cr2–Cr2 pairs at 2.66 Å and in all of the Cr1–Cr2 pairs at 2.67 Å. The spins form alternating (100) layers, 1.4 Å apart.", "This is the lowest state found from 35 collinear starts. The list's distances and energies, per Cr, are from rougher runs with fewer k-points, on one structure close to the final one. With the two compared states relaxed and with the full k-points, this state lies 62 meV per Cr below the state without moments. The list leaves out further states, from −3.4 up."]}}